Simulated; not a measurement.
{"formula": "MgInBr3", "space_group": "Pnma", "property": "surface energy and band edges", "of": {"face": "(1 0 0)", "termination": "In, with Br at 1.94 Å, Br at 2.43 Å, Mg at 3.50 Å, In at 4.71 Å, Br at 4.80 Å, Br at 5.25 Å and Mg at 6.54 Å beneath it as cut"}, "method": {"name": "r²SCAN+rVV10 on a slab, with HSE06 for the band edges that are marked so", "program": "dft", "known_error": "In our tests on ten faces, ionisation energies were on average 0.4 eV off in HSE06 and 0.8 in r²SCAN, and up to 1.1 and 1.7 too low (MgO), and seven faces' affinities 0.3 and 0.4 eV off on average, and up to 0.9 and 1.2; the surface energy is untested."}, "notes": ["The band edges are the crystal's own, and leave out the face's states in the gap.", "The cut isn't flat, but goes round some atoms.", "The cut breaks 23.4 In–Br (3.44 to 3.54 Å) bonds per nm², for the two new faces together.", "The slab is bare and stoichiometric. A learned potential (PET-OMat) chose its cut and starting positions, from which r²SCAN+rVV10 relaxed it, with its middle held. A reconstruction may have been missed.", "The remaining notes are on the crystal's structure and ground state.", "The gap of a halide in r²SCAN+rVV10 is typically 25 to 35% too narrow, by our tests."], "values": {"surface_energy_J_per_m2": 0.28, "ionisation_energy_eV": 4.78, "electron_affinity_eV": 2.72, "ionisation_energy_hse06_eV": 4.92, "electron_affinity_hse06_eV": 2.47, "gap_at_face_eV": 1.72, "empty_surface_states_below_conduction_bottom_eV": 0.33, "tensile_surface_stress_averaged_over_directions_N_per_m": 0.2, "outer_atoms_move_out_from_slab_middle_A": {"In": -0.21}}, "structure": {"cell": {"a": 9.415, "b": 3.926, "c": 15.235}, "sites": [["Mg", "4c", 0.1612, 0.25, 0.0553], ["In", "4c", 0.4666, 0.25, 0.8248], ["Br", "4c", 0.0241, 0.25, 0.8982], ["Br", "4c", 0.1725, 0.25, 0.4977], ["Br", "4c", 0.2752, 0.25, 0.2108]], "relaxed_in": "r²SCAN+rVV10", "starting_structure": "a measured one from the Crystallography Open Database", "slab": {"atoms": 60, "thickness_A": 28.2, "surface_cell": {"a": 3.93, "b": 15.23, "gamma": 90.0}}}, "ground_state": {"method": "r²SCAN+rVV10", "program": "dft", "energy_above_hull_meV_per_atom": 4, "magnetic_order": "none"}, "run_times": {"this_property": ["The learned potential PET-OMat, first guess at the structure, which DFT may not use (20 atoms): 10 s on 4 vCPUs (AMD EPYC).", "The learned potential PET-OMat, screening and relaxations of candidate slabs, 3 runs (at most 128 atoms): from 75 s (1 face) to 10 min (13 faces) on 16 vCPUs (AMD EPYC), summing to 13 min.", "r²SCAN+rVV10 relaxation in a fixed cell, 8 runs (cell with vacuum): from 17 s (20 atoms, 10 k-points, 6 steps) to 88 s (60 atoms, 10 k-points, 6 steps) on 16 vCPUs, summing to 6.0 min.", "r²SCAN+rVV10 single point, 6 runs: from 32 s (20 atoms, 36 k-points) to 82 s (40 atoms, 4 k-points, cell with vacuum) on 4 vCPUs (Intel Xeon), summing to 4.6 min.", "r²SCAN+rVV10 single point, 9 runs (cell with vacuum): from 10 s (40 atoms, 4 k-points) to 1.9 min (60 atoms, 12 k-points) on 16 vCPUs, summing to 6.8 min.", "r²SCAN+rVV10 single point with band energies, 4 runs (bands at 21 k-points, cell with vacuum): from 64 s (40 atoms, 18 k-points) to 2.1 min (60 atoms, 12 k-points) on 16 vCPUs (Intel Xeon), summing to 7.0 min.", "r²SCAN+rVV10 single point with band energies (20 atoms, 24 k-points, bands at 1 k-point): 38 s on 4 vCPUs (Intel Xeon).", "HSE06 single point with band energies (20 atoms, 24 k-points, bands at 2 k-points): 22 s on 32 vCPUs (Intel Xeon).", "HSE06 single point, 4 runs (cell with vacuum): from 42 s (20 atoms, 8 k-points) to 2.7 min (40 atoms, 4 k-points) on 16 vCPUs (Intel Xeon), summing to 8.0 min.", "Together these used 11 vCPU-hours.", "These runs were for 4 cuts of its faces together."]}}